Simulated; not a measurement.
{"formula": "Ti4AlCN2", "space_group": "P6_3/mmc", "property": "optical response and colour of a metal", "method": {"name": "r²SCAN", "program": "dft", "known_error": "In our tests on 21 metals, its reflectance near 633 nm missed the measured one by 4 percentage points in the median, but by 19 to 28 in copper, TiN and AuAl₂, and in an earlier test by 38 in VN."}, "notes": ["The spectrum is that of independent particles, without local fields or spin–orbit coupling. The free electrons' damping isn't calculated, but taken as 0.1 eV. The transitions between bands are smeared by 0.1 eV, and their lifetimes, which would smooth peaks and dips, are left out.", "A reflectance is a flat surface's at normal incidence, and the colour is that of its mirror reflection in daylight. They and ε are means over polarisations. The film is free-standing and has that mean ε, and the sunlight is AM1.5G. The sphere is far smaller than the wavelength, and a value for a range is a mean over photon energy.", "The lowest plasmon is taken as the first energy at which ε₁ rises through zero with an ε₂ under 2, or under 5 if that zero is sharp. The strongest peak of energy loss can lie far higher. Over 8 eV ε₁ often grazes zero, so the plasmon can be many eV wide, and another zero could have counted. Its energy hasn't been tested against measurement."], "structure": {"cell": {"a": 3.003, "c": 23.45}, "sites": [["Ti", "4e", 0, 0, 0.1551], ["Ti", "4f", "1/3", "2/3", 0.0528], ["Al", "2c", "1/3", "2/3", 0.25], ["C", "2a", 0, 0, 0], ["N", "4f", "1/3", "2/3", 0.6068]], "relaxed_in": "r²SCAN", "starting_structure": "a calculated one, made by putting other elements into a structure from the Materials Project or the Crystallography Open Database and relaxing it with the learned potential PET-OMat"}, "values": {"unscreened_plasma_energy_of_free_electrons_eV": 2.07, "least_unscreened_plasma_energy_over_polarisations_eV": 1.65, "polarisation_of_plasmon_and_onset": "across c", "lowest_plasmon_eV": 13.87, "interband_onset_eV": null, "reflectance_percent": {"450 nm": 47, "550 nm": 57, "633 nm": 54, "650 nm": 54}, "permittivity_at_633_nm": {"ε1": 3.0, "ε2": 21}, "interband_ε2": {"0.5 eV": 36, "0.75 eV": 25, "1 eV": 34, "1.25 eV": 66, "1.5 eV": 25, "2 eV": 22, "3 eV": 13, "5 eV": 10}, "colour_CIELAB": {"L*": 79, "a*": -5, "b*": 7, "C*": 9}, "sunlight_absorbed_by_an_opaque_piece_percent": 43, "daylight_through_a_10_nm_film_percent": 21, "width_of_hyperbolic_range_eV": 0.0, "absorption_of_a_small_sphere_in_water_um2_per_um3": {"400 to 700 nm": 16, "700 to 1350 nm": 3.6}, "mean_interband_ε2_from_800_to_2500_nm": 38}, "ground_state": {"method": "r²SCAN", "program": "dft", "energy_above_hull_meV_per_atom": 9, "magnetic_order": "none"}, "notes_on_the_results": {"notes": ["The free electrons' plasma energy is 2.07 eV (2.3 across c and 1.7 along c). The plasmon is given for light polarised across c, where the crystal conducts best. That polarisation's ε₁ first rises through zero at 0.43 eV, but with an ε₂ of 53 that is too damped to count as a plasmon. The lowest zero that is sharp, or has little loss, is the plasmon at 13.87 eV.", "Up to 8 eV, the mean ε₂ of the transitions between bands has local peaks of 71 at 1.2 eV and 11 at 5.2 eV. For light polarised across c, the ε₂ of the transitions between bands is already over 1 at 0.3 eV, the lowest energy that is looked at, so no onset is given. A clear window, in which it stays under 1 just above the plasmon, is looked for only where the plasmon lies under 5 eV.", "At 633 nm, by axis, ε is 6.1 + 24i across c and −3.2 + 15i along c.", "Between 0.5 and 5 eV, a small sphere of it in water absorbs with its most prominent peak at 3.96 eV, where its cross-section for each volume is 42 μm² per μm³ and ε is −0.10 + 7.8i for the polarisation that absorbs most. The sphere's plasmon needs ε₁ near −3.5 and a small ε₂.", "From 2.62 eV to 3.97 eV, ε₁ is negative for one polarisation and positive for another, and that is the widest of several such stretches. But to count as hyperbolic it has to be larger in size than ε₂ in both, and no such range is 0.05 eV wide. Within that stretch it comes nearest at 3.48 eV, where ε is −2.0 + 11i across c and 2.5 + 11i along c."]}, "run_times": {"this_property": ["r²SCAN single point with independent-particle optics (16 atoms, 392 k-points, 166 bands, k·p interpolation between the k-points): 2.1 min on 4 vCPUs (AMD EPYC)."]}}